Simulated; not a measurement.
{"fragment": "SiH3Cl", "formula": "SiH3Cl", "covered_by": "Si*, 12 in the cell, or 8.8 a nm²", "face": "C54-TiSi₂(111)", "about": "Part of a network of reactions for the thermal atomic layer deposition of TiSi2 on itself. The slab was cut from the crystal at rev-vdW-DF2's lattice (a = 4.805, b = 8.267, c = 8.541 Å), and is 6.9 Å thick, with its lowest 42% of atoms held and Si outermost. In rev-vdW-DF2 it had the lowest surface energy of 26 endings of 9 low-index faces that aren't polar, each in its smallest cell, at chemical potentials midway between those of the film's equilibria with its two neighbouring solids. In rev-vdW-DF2's tests of this slab with Cl, CO and an adatom, a finer k-mesh than the energies' moved an energy of adsorption by up to 0.01 eV (1.1%), a wider cell (where the site was the same) by 0.006 eV (0.5%), and more held layers by 0.04 eV (3.5%), where the percentages are of those energies' mean size. The film is taken to be this form of the crystal, though it may grow in another, or be amorphous.", "method": "Plane-wave PAW DFT in our DFT code. rev-vdW-DF2 made the structures and vibrations, from starts that learned potentials proposed, and r²SCAN+rVV10, optB88-vdW and RPBE are single points on those structures. optB88-vdW is close kin to rev-vdW-DF2, so their agreement shows little. RPBE has no dispersion, so it binds large fragments too weakly, to the slab and to each other. A star marks what is adsorbed. Energies are electronic, with no zero-point energy unless they say so. PET-MAD ran with D3 dispersion. The slab is Ti24Si48, with its lowest 30 atoms held, in a cell of 1.36 nm² by 25 Å, with a dipole correction. Its k-mesh is 2×2 shifted for structures and 3×3 for energies, which are extrapolated from a Gaussian smearing of 0.2 eV. Each energy had a search for lower electronic states. rev-vdW-DF2's also tested for a magnet, and the other methods have spin only where it found one. In a bond or a structure the slab's atoms are marked (s) and the layer's (l), and z is from the slab's highest atom under the layer alone. Atoms count as bonded within 1.22 times the sum of their covalent radii plus 0.1 Å, and hollows of different stacking aren't told apart. Wavenumbers are with the slab held still, so by the reduced mass the stretch of a bond to one of its atoms is too low, by up to about half where that atom is much the lighter. The layer is held still too, so the stretch of a heavy atom's bond to one of its light atoms can be several times too low. The layer serves as the surface. Its atoms stay near their places in the lowest arrangement found in which all touch the slab, and none of the slab's moves by over about 1.8 Å. Each energy is taken against that layer alone. Whatever the equation names is added to the whole layer. Whether such a layer would form, or last at a process's temperature, isn't tested here.", "the_layer_alone_in_rev-vdW-DF2": {"copies_by_their_bonds": {"Si to 4 Si and 2 Ti": 6, "Si to 2 Si and 1 Ti": 6}, "contacts_of_bonding_length_between_copies": {"Si–Si": 12}, "it_rebuilds_the_face": "It moves atoms of the slab by up to about 1.2 Å."}, "known_errors": ["Against 9 binding energies of H, O and small molecules on Ru, Rh and Ir, derived from measurements, the mean absolute error was 0.33 eV (29% of the mean size) in rev-vdW-DF2, 0.49 (43%) in r²SCAN+rVV10, 0.33 (29%) in optB88-vdW and 0.29 (25%) in RPBE. In rev-vdW-DF2, all of them were too strong. RPBE's error is mostly that of NH₃ and two alkanes, which it binds too weakly or not at all. In rev-vdW-DF2, 7 differences between them of over 0.2 eV (0.61 on average) were 25% off, and 100% had the right sign. So rev-vdW-DF2 missed our pass mark (0.2 eV and 25%, with differences under 50% off and 85% right in sign). Trends between faces are barely tested. No measured case had a halogen, a precursor or a large ligand, or was on Mo or a compound.", "That check is of clean faces. Among spectators only two values were checked, water's binding among O on Ru and CO's barrier to burning among O on Rh (with 0.44 of a layer, against the measured 0.5), and the mean absolute error was 0.18 eV (20% of the mean size) in rev-vdW-DF2, 0.33 (37%) in r²SCAN+rVV10, 0.18 (21%) in optB88-vdW and 0.27 (30%) in RPBE. These are too few for a pass.", "A lower arrangement may exist. A fragment that is no step's reactant has seldom had such a start.", "Of 161 random states and tops on covered faces, a search twice as long from another seed found one lower by over 0.1 eV for 29 (18%), by 1.12 eV at most, and only a higher one for 25. It found one for 1 of the 2 that had none.", "In 14 random cases with no spin in the narrower cells, VASP's r²SCAN+rVV10 gave the saddles' heights over their two ends within 0.008 eV of this program's on average (1.0% of their mean size), and 0.04 eV at worst."], "search": "The learned potential PET-MAD relaxed 40 starts, and then 16 changes to the lowest. The starts brought the free molecule down onto the layer, so a lower form may lie behind a barrier. Another learned potential relaxed the lowest again, with more starts. DFT relaxed 5 of the proposed structures.", "reaction": "SiH3Cl(g) → SiH3Cl*", "its_energy_eV": {"covered": {"rev-vdW-DF2": -0.32, "r²SCAN+rVV10": -0.31, "optB88-vdW": -0.39, "RPBE": 0.18, "range": "0.57 eV, 190% of their mean size (0.08 eV without RPBE)", "signs": "differ, but only by RPBE's"}}, "in_rev-vdW-DF2": {"bonded": "no bond to the slab", "bonds_to_the_slab_Å": "none, and the nearest contact is 3.31 Å", "own_bonds_Å": {"Si1–H2": 1.49, "Si1–H3": 1.49, "Si1–H4": 1.49, "Si1–Cl5": 2.08}, "bader_charge_e": -0.04, "bader_charges_e": {"Si1": 2.68, "H2": -0.64, "H3": -0.65, "H4": -0.65, "Cl5": -0.77}, "work_function_eV": {"the_layer_alone": 5.03, "with_it": 4.88}, "wavenumbers_cm-1": "30 39 45 55 68 130 507 628 630 895 910 922 2170 2187 2193", "structure_Å": "Si1 0.00 0.00 4.19; H2 -0.22 0.00 5.66; H3 1.27 -0.69 3.85; H4 -1.15 -0.62 3.49; Cl5 0.15 1.98 3.58"}, "notes": ["So that value says nothing of the layer's effect, and isn't given."], "run_times": ["a search for a fragment's layers with the learned potential PET-MAD (102 atoms): 2,171 s on 16 vCPUs (AMD EPYC).", "anneals by molecular dynamics, and relaxations with a learned potential, and not DFT (84 atoms): 143 s on one shared H100.", "relaxations with a learned potential, and not DFT, 2 runs (84 to 89 atoms): 1 to 9 s each on one shared H100.", "rev-vdW-DF2 relaxation of a slab in our DFT code, 7 runs (84 to 89 atoms): 62 to 599 s each on 16 vCPUs (AMD EPYC, Intel Xeon).", "rev-vdW-DF2 single point on a slab in our DFT code, with a search for lower electronic states, 4 runs (84 to 89 atoms): 19 to 454 s each on 16 vCPUs (AMD EPYC, Intel Xeon).", "a search for a fragment's poses with the learned potential PET-MAD (89 atoms): 204 s on 16 vCPUs (AMD EPYC).", "r²SCAN+rVV10 single point on a slab in our DFT code, with a search for lower electronic states, 2 runs (84 to 89 atoms): 125 to 227 s each on 16 vCPUs (AMD EPYC, Intel Xeon).", "optB88-vdW single point on a slab in our DFT code, with a search for lower electronic states, 2 runs (84 to 89 atoms): 71 to 88 s each on 16 vCPUs (Intel Xeon).", "RPBE single point on a slab in our DFT code, with a search for lower electronic states, 2 runs (84 to 89 atoms): 39 to 77 s each on 16 vCPUs (AMD EPYC, Intel Xeon).", "rev-vdW-DF2 force constants of an adsorbate by finite differences in our DFT code (89 atoms): 589 s on 16 vCPUs (Intel Xeon)."]}